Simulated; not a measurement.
{"material": "amorphous Al₀.₉Hf₀.₁O₁.₃₃N₀.₁₅ on GaN", "family": "amorphous insulators on GaN and silicon carbide", "design": {"channel": "GaN", "host": "Al", "guest": "Hf", "share": 0.1, "nitrogen": 0.1}, "what": "one cell of amorphous Al₀.₉Hf₀.₁O₁.₃₃N₀.₁₅", "formula": "Al45Hf5N7O67", "method": "Quenched from the melt with the learned potential PET-MAD, which also gave the vibrations, and relaxed with its cell in r²SCAN (our DFT code). The gap with vibrations is from one snapshot, so its difference from the gap at rest is noisy. A gap is at Γ. It passes over one filled level for every 20 anions, and up to as many empty ones that are spread over fewer than ten atoms. The optical permittivity is from r²SCAN in VASP.", "check_against_measurements": {"summary": "Barriers for holes were compared with 18 photoemission values from three groups, mostly of simple oxides on GaN. A change of insulator within one group's values was 0.63 eV off, against 1.03 eV for predicting no change, but among the metal oxides alone it was hardly better than predicting no change. Barriers for electrons failed the same check (1.6 eV off, no better than no change), and oxynitrides, the interface's own dipole and the other properties are unchecked.", "properties": {"barrier for holes": {"bar": "missed, with an error in a change of 0.63 eV, where 0.5 was allowed and predicting no change gives 1.03", "least_change_taken_as_resolved": "0.65 eV"}}, "failed": {"barrier for electrons": "an error in a change of 1.63 eV, against a bar of 0.50 and 1.60 for predicting no change"}}, "known_limit": "Against 12 measured cases on GaN and SiC, ten of this method's conduction edges were within about 0.8 eV, as often high as low. MgO's was about 3 eV too low, and that of an oxide of Al and Ti 1.5 eV too high. So a change in the barrier for electrons between insulators was no better than predicting none.", "caveats": ["By our own rule, a cell is partly crystallised if its cations' strongest Bragg peak is over half a perfect crystal's. Glassy ones have 0.15 to 0.4 of it, and some lie between.", "The hybrid's gaps of these glasses can miss those of real films by about 2 eV either way. Silica's is 9.9 eV against a measured 8.9 (Afanas'ev and Stesmans, 2000), and MgO's barriers on GaN are 2.3 eV for holes and 0.1 for electrons, against a measured 1.2 and 2.8 (Supardan and colleagues, 2019)."], "quench_ps": 13.8, "partly_crystallised": false, "gap_ev": {"r2scan": 3.61, "hse06": 4.522, "dielectric_dependent_pbe0": 6.045, "dielectric_dependent_pbe0_with_vibrations": 6.006}, "cations": {"Al": {"anions_around": 4.356, "median_bond_angstrom": 1.816}, "Hf": {"anions_around": 6.4, "median_bond_angstrom": 2.134}}, "largest_force_left_ev_angstrom": 0.018, "structure_from_learned_potential": {"lattice_angstrom": [[11.327, 0.0, 0.0], [0.0, 11.327, 0.0], [0.0, 0.0, 11.327]], "sites_fractional": [["Hf", 0.7641, 0.0231, 0.1884], ["O", 0.6459, 0.2604, 0.6651], ["N", 0.4603, 0.359, 0.9086], ["O", 0.279, 0.592, 0.0411], ["O", 0.0164, 0.9998, 0.0883], ["O", 0.9051, 0.0494, 0.2967], ["O", 0.5639, 0.0576, 0.0009], ["Al", 0.981, 0.375, 0.6256], ["O", 0.8668, 0.4279, 0.2409], ["O", 0.2378, 0.0133, 0.9852], ["O", 0.0224, 0.268, 0.7225], ["N", 0.4279, 0.8858, 0.6523], ["O", 0.2666, 0.68, 0.6848], ["O", 0.5514, 0.6821, 0.2512], ["Al", 0.73, 0.1201, 0.6722], ["O", 0.9929, 0.3636, 0.4748], ["Al", 0.3572, 0.5687, 0.751], ["Al", 0.4759, 0.9837, 0.7699], ["Hf", 0.0021, 0.372, 0.1089], ["Al", 0.1589, 0.0243, 0.56], ["O", 0.039, 0.5573, 0.1619], ["Al", 0.768, 0.5473, 0.7312], ["Al", 0.6602, 0.7155, 0.1347], ["Al", 0.7547, 0.5451, 0.9763], ["Al", 0.2914, 0.0822, 0.1153], ["Hf", 0.2823, 0.3574, 0.9677], ["Al", 0.6922, 0.0675, 0.8989], ["O", 0.2204, 0.9908, 0.7106], ["O", 0.6594, 0.4607, 0.5173], ["Al", 0.9331, 0.0652, 0.9732], ["Al", 0.4922, 0.1989, 0.9547], ["Al", 0.1108, 0.915, 0.9739], ["O", 0.0485, 0.0603, 0.8578], ["O", 0.8349, 0.4262, 0.6509], ["Al", 0.7866, 0.2726, 0.0067], ["Hf", 0.893, 0.0489, 0.4799], ["Al", 0.6904, 0.6115, 0.4805], ["O", 0.0252, 0.2462, 0.2437], ["O", 0.7998, 0.6412, 0.1016], ["O", 0.3046, 0.083, 0.5081], ["Al", 0.8127, 0.7819, 0.3465], ["O", 0.2063, 0.2264, 0.8759], ["Al", 0.1313, 0.6257, 0.6124], ["N", 0.6654, 0.2279, 0.9093], ["Al", 0.7438, 0.3367, 0.2583], ["O", 0.1958, 0.0812, 0.2324], ["Al", 0.0447, 0.091, 0.2135], ["N", 0.9437, 0.2211, 0.9989], ["O", 0.0733, 0.6284, 0.8992], ["O", 0.0716, 0.4975, 0.6762], ["Al", 0.3401, 0.22, 0.4396], ["Al", 0.5319, 0.7553, 0.8954], ["O", 0.7541, 0.2187, 0.1564], ["Al", 0.5454, 0.2966, 0.361], ["Al", 0.482, 0.02, 0.2916], ["O", 0.5201, 0.6233, 0.4724], ["O", 0.6372, 0.7785, 0.7918], ["O", 0.2569, 0.4795, 0.8284], ["O", 0.4083, 0.112, 0.8285], ["Al", 0.6086, 0.3368, 0.8027], ["O", 0.4394, 0.8844, 0.8907], ["O", 0.0747, 0.3908, 0.9347], ["Al", 0.5067, 0.4791, 0.5406], ["Al", 0.1979, 0.6954, 0.9641], ["O", 0.8362, 0.1943, 0.5686], ["O", 0.455, 0.4827, 0.6788], ["O", 0.4539, 0.8947, 0.3877], ["O", 0.6986, 0.2746, 0.3984], ["Al", 0.9697, 0.806, 0.5786], ["Al", 0.9618, 0.7201, 0.8337], ["O", 0.126, 0.7896, 0.0692], ["O", 0.7829, 0.6225, 0.3552], ["O", 0.7471, 0.6566, 0.6185], ["O", 0.2434, 0.5752, 0.4769], ["O", 0.4487, 0.1671, 0.338], ["Al", 0.5273, 0.5082, 0.9236], ["O", 0.6292, 0.041, 0.2831], ["O", 0.7387, 0.8423, 0.219], ["Al", 0.9479, 0.9672, 0.7643], ["O", 0.037, 0.7274, 0.6967], ["Al", 0.5161, 0.5322, 0.1984], ["O", 0.1917, 0.3901, 0.1277], ["O", 0.6253, 0.0208, 0.7597], ["Al", 0.0462, 0.24, 0.8676], ["O", 0.4428, 0.6331, 0.8649], ["O", 0.8445, 0.6199, 0.851], ["O", 0.2161, 0.8177, 0.8706], ["Al", 0.2273, 0.5395, 0.1745], ["O", 0.227, 0.8658, 0.4871], ["Al", 0.4849, 0.9327, 0.0333], ["O", 0.8583, 0.8463, 0.6974], ["O", 0.0691, 0.1198, 0.4618], ["Al", 0.1035, 0.4954, 0.8283], ["N", 0.5922, 0.568, 0.0569], ["O", 0.9433, 0.7346, 0.2655], ["Al", 0.5334, 0.7548, 0.3868], ["O", 0.8891, 0.8645, 0.4559], ["O", 0.6709, 0.7855, 0.4538], ["N", 0.6635, 0.4855, 0.8355], ["O", 0.9751, 0.866, 0.8905], ["O", 0.5785, 0.8096, 0.0389], ["O", 0.7894, 0.0127, 0.0108], ["O", 0.5917, 0.3998, 0.2495], ["O", 0.1981, 0.6821, 0.2681], ["Al", 0.3079, 0.4525, 0.4003], ["Al", 0.7438, 0.3289, 0.553], ["O", 0.3623, 0.5046, 0.2579], ["Al", 0.3682, 0.9329, 0.5141], ["Al", 0.0729, 0.2673, 0.3936], ["O", 0.0135, 0.968, 0.6114], ["Al", 0.0682, 0.7134, 0.1866], ["O", 0.8354, 0.4195, 0.019], ["N", 0.4325, 0.3613, 0.4581], ["Al", 0.1947, 0.719, 0.4177], ["O", 0.735, 0.0027, 0.5644], ["O", 0.8307, 0.0713, 0.7957], ["Hf", 0.6922, 0.8364, 0.6416], ["Al", 0.2515, 0.0826, 0.8418], ["Al", 0.8788, 0.5852, 0.2294], ["O", 0.3671, 0.2068, 0.0584], ["O", 0.0603, 0.7036, 0.4916], ["Al", 0.2845, 0.8355, 0.7303], ["O", 0.2222, 0.3149, 0.3966], ["O", 0.4078, 0.9798, 0.1599]]}, "structure_after_r2scan": {"lattice_angstrom": [[11.563, -0.053, 0.19], [-0.053, 11.098, -0.182], [0.19, -0.182, 11.404]], "sites_fractional": [["Hf", 0.7634, 0.0235, 0.1846], ["O", 0.6483, 0.2607, 0.6666], ["N", 0.458, 0.3593, 0.9094], ["O", 0.2742, 0.5759, 0.033], ["O", 0.0108, 0.9927, 0.0856], ["O", 0.9, 0.0496, 0.2995], ["O", 0.5592, 0.0629, 0.9946], ["Al", 0.9774, 0.3865, 0.6236], ["O", 0.8621, 0.4264, 0.244], ["O", 0.2248, 0.0152, 0.9798], ["O", 0.0171, 0.3252, 0.7576], ["N", 0.4234, 0.8858, 0.6547], ["O", 0.2729, 0.6758, 0.685], ["O", 0.5544, 0.686, 0.2564], ["Al", 0.7335, 0.1228, 0.6754], ["O", 0.9996, 0.3567, 0.4773], ["Al", 0.3567, 0.5641, 0.7549], ["Al", 0.4783, 0.9795, 0.7732], ["Hf", 0.0039, 0.3734, 0.1179], ["Al", 0.161, 0.0181, 0.5579], ["O", 0.0157, 0.5578, 0.1503], ["Al", 0.7653, 0.5548, 0.7308], ["Al", 0.6575, 0.7194, 0.1356], ["Al", 0.7544, 0.5455, 0.9734], ["Al", 0.2825, 0.0789, 0.1113], ["Hf", 0.2776, 0.3643, 0.9705], ["Al", 0.692, 0.0686, 0.8985], ["O", 0.2154, 0.9858, 0.7125], ["O", 0.6594, 0.4593, 0.5167], ["Al", 0.9333, 0.0597, 0.9739], ["Al", 0.4848, 0.2003, 0.9536], ["Al", 0.112, 0.9024, 0.9763], ["O", 0.0358, 0.0757, 0.8477], ["O", 0.8329, 0.4335, 0.6447], ["Al", 0.7883, 0.2744, 0.0098], ["Hf", 0.9006, 0.05, 0.4812], ["Al", 0.6912, 0.6124, 0.4798], ["O", 0.0283, 0.2442, 0.2479], ["O", 0.7927, 0.6459, 0.0993], ["O", 0.3044, 0.0874, 0.5172], ["Al", 0.8133, 0.7856, 0.3473], ["O", 0.2043, 0.2286, 0.8697], ["Al", 0.1411, 0.6323, 0.6098], ["N", 0.6705, 0.2325, 0.9109], ["Al", 0.743, 0.3337, 0.2635], ["O", 0.1852, 0.0705, 0.2272], ["Al", 0.038, 0.0862, 0.212], ["N", 0.9424, 0.2197, 0.0084], ["O", 0.07, 0.6138, 0.8851], ["O", 0.0783, 0.5037, 0.662], ["Al", 0.342, 0.2223, 0.4459], ["Al", 0.532, 0.7547, 0.8945], ["O", 0.7527, 0.2166, 0.1572], ["Al", 0.547, 0.2931, 0.3653], ["Al", 0.4717, 0.0155, 0.2856], ["O", 0.5263, 0.6254, 0.4758], ["O", 0.6342, 0.7782, 0.7879], ["O", 0.2511, 0.472, 0.8211], ["O", 0.4066, 0.1101, 0.829], ["Al", 0.6132, 0.3367, 0.8072], ["O", 0.4411, 0.8835, 0.8954], ["O", 0.0889, 0.3917, 0.9547], ["Al", 0.5096, 0.4819, 0.5433], ["Al", 0.1906, 0.676, 0.9557], ["O", 0.843, 0.2004, 0.5745], ["O", 0.4587, 0.4831, 0.681], ["O", 0.4556, 0.8969, 0.3905], ["O", 0.6963, 0.266, 0.4007], ["Al", 0.973, 0.8047, 0.5776], ["Al", 0.9691, 0.7165, 0.8288], ["O", 0.1226, 0.7755, 0.0658], ["O", 0.7786, 0.6244, 0.3516], ["O", 0.7496, 0.6585, 0.6149], ["O", 0.2506, 0.5831, 0.4692], ["O", 0.4492, 0.1631, 0.3444], ["Al", 0.5263, 0.5088, 0.9281], ["O", 0.6114, 0.0344, 0.2447], ["O", 0.74, 0.8439, 0.2246], ["Al", 0.9486, 0.9695, 0.7618], ["O", 0.0476, 0.7383, 0.6943], ["Al", 0.5255, 0.5303, 0.2036], ["O", 0.1915, 0.3944, 0.146], ["O", 0.6256, 0.0191, 0.7586], ["Al", 0.0461, 0.2409, 0.8797], ["O", 0.4413, 0.6301, 0.8703], ["O", 0.845, 0.6256, 0.8465], ["O", 0.2173, 0.807, 0.874], ["Al", 0.2477, 0.5402, 0.1778], ["O", 0.23, 0.8694, 0.4826], ["Al", 0.4881, 0.9351, 0.0358], ["O", 0.8627, 0.8444, 0.6974], ["O", 0.076, 0.1158, 0.4615], ["Al", 0.0958, 0.4672, 0.8146], ["N", 0.5914, 0.5655, 0.0609], ["O", 0.9407, 0.739, 0.2637], ["Al", 0.5389, 0.7592, 0.3942], ["O", 0.8916, 0.8621, 0.4599], ["O", 0.6726, 0.792, 0.4587], ["N", 0.6631, 0.4912, 0.8371], ["O", 0.9817, 0.8695, 0.8876], ["O", 0.5803, 0.811, 0.0385], ["O", 0.7866, 0.0109, 0.0075], ["O", 0.596, 0.3982, 0.2572], ["O", 0.1918, 0.6737, 0.2614], ["Al", 0.3153, 0.4538, 0.399], ["Al", 0.7435, 0.3293, 0.5535], ["O", 0.3738, 0.5071, 0.258], ["Al", 0.3696, 0.936, 0.52], ["Al", 0.0831, 0.2633, 0.3922], ["O", 0.0155, 0.9705, 0.6097], ["Al", 0.0627, 0.705, 0.1849], ["O", 0.8361, 0.4235, 0.0174], ["N", 0.4334, 0.3644, 0.4596], ["Al", 0.1955, 0.7203, 0.4109], ["O", 0.7417, 0.0058, 0.564], ["O", 0.8266, 0.0696, 0.7913], ["Hf", 0.7007, 0.8404, 0.6436], ["Al", 0.2529, 0.0831, 0.8393], ["Al", 0.8697, 0.5866, 0.2202], ["O", 0.3561, 0.207, 0.0556], ["O", 0.0656, 0.704, 0.4891], ["Al", 0.2841, 0.833, 0.7338], ["O", 0.2289, 0.3141, 0.3979], ["O", 0.3962, 0.9779, 0.1557]]}, "run_times": ["r²SCAN and HSE06 on the channel's crystal in our DFT code (4 atoms): 11 s on 16 vCPUs (Intel Xeon).", "melt, quench and vibrations of the glass with PET-MAD, 6 runs (124 atoms): 1,663 to 3,257 s each on 4 vCPUs (AMD EPYC, Intel Xeon).", "r²SCAN relaxation of the glass in our DFT code, 6 runs (124 atoms): 115 to 425 s each on 16 vCPUs (AMD EPYC, Intel Xeon).", "levels of the glass in our DFT code, once with HSE06 and twice with dielectric-dependent PBE0, 6 runs (124 atoms): 215 to 1,347 s each on 16 vCPUs (AMD EPYC, Intel Xeon).", "melt and quench of the insulator on the channel with PET-MAD, 10 runs (303 atoms): 1,576 to 2,410 s each on 16 vCPUs (AMD EPYC).", "r²SCAN relaxation of the stack in our DFT code, 10 runs (393 atoms): 357 to 1,080 s each on 16 vCPUs (AMD EPYC, Intel Xeon)."]}